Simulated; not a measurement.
{"formula": "Ta2Mn2Ir2GaAl", "space_group": "P-4m2", "property": "Mössbauer parameters", "of": {"nucleus": "193Ir"}, "method": {"name": "r²SCAN", "program": "dft", "known_error": "These runs use's own PAW data, which differ from the ground state's."}, "notes": ["Spin–orbit coupling is left out, which can move the gradients at and beside Ta and Ir. In our tests it moved some heavy elements' by next to nothing, and Bi's in Bi₂Se₃ by over half.", "Where the asymmetry is near 1, the signs and Vzz's axis say little.", "The remaining notes are on the crystal's structure and ground state.", "In an intermetallic compound, boride, carbide or silicide of a transition metal, the gap in r²SCAN can be too wide as well as too narrow."], "values": {"sites": {"Ir": {"isomer_shift_mm_per_s": 0.77, "quadrupole_splitting_mm_per_s": -0.44, "Vzz_1e21_V_per_m2": -2.51, "asymmetry": 0.93, "Vzz_axis": "at right angles to c"}}}, "structure": {"cell": {"a": 4.3, "c": 6.083}, "sites": [["Ta", "1a", 0, 0, 0], ["Ta", "1c", 0.5, 0.5, 0.5], ["Mn", "2g", 0, 0.5, 0.25], ["Ir", "2g", 0, 0.5, 0.7473], ["Ga", "1b", 0.5, 0.5, 0], ["Al", "1d", 0, 0, 0.5]], "relaxed_in": "r²SCAN", "starting_structure": "a calculated one from the Open Quantum Materials Database"}, "ground_state": {"method": "r²SCAN", "program": "dft", "energy_above_hull_meV_per_atom": 55, "magnetic_order": "none"}, "notes_on_the_results": {"notes": ["The parameters are for atoms at rest. Velocities are for the γ ray of 73 keV. The splitting has the sign of eQVzz, for the ground level's tabulated quadrupole moment Q of +751 mb (Stone, IAEA, INDC(NDS)-0833, 2021).", "By Löwdin's projections in the DFT code, Ir's d orbitals hold 7.96 electrons, and dxy + dx²−y² − (dxz + dyz)/2 − dz² is −0.01, with z along the axis of Vzz. These counts move charge from anions to cations, so they compare only between sites with like neighbours, and to about 0.03 electron. A positive imbalance makes Vzz more positive, but uneven p orbitals, which aren't counted, often outweigh it.", "The isomer shift is against Ir metal, from the density at the nucleus by a straight line that is fitted to the measured shifts of 7 sites. So few sites make the known error itself unsure, and five of them are complex ions, which we calculated in salts of our own choice."]}, "run_times": {"this_property": ["r²SCAN single point with electric field gradients (8 atoms, 360 k-points): 17 s on 4 vCPUs (Intel Xeon).", "r²SCAN single point (8 atoms, 360 k-points): 21 s on 4 vCPUs (AMD EPYC).", "Together these used 2.5 vCPU-minutes."]}}